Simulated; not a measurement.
{"material": "amorphous Si₈₀Al₁₂Ca₈ oxide", "nominal_atomic_percent": {"Al": 4.2, "Ca": 2.8, "O": 65.03, "Si": 27.97}, "how_its_cells_were_made": "The learned potential PET-MAD-S 1.6 cooled 6 melts of about 99 atoms (starting temperature 4100 to 4500 K) at 90 to 98 K/ps, with its pressure corrected to DFT's, to 45% of their starting temperature, and then to 300 K in a few ps. VASP, in r²SCAN+rVV10 without spin, then relaxed each glass's atoms and volume at 0 K. Springs kept the hot anions from pairing. So fast a quench leaves more disorder than a real glass has, and the composition may really crystallise or unmix.", "cell": "Number 4 of 6. One cell's values scatter about the glass's.", "atoms_in_the_cell": {"Al": 4, "Ca": 3, "O": 65, "Si": 28}, "structure": {"method": "A learned potential's quench, last relaxed in r²SCAN+rVV10 by our DFT code.", "cubic_cell_side_angstrom": 11.428, "positions_angstrom": {"Al": [[4.35, 2.29, 8.02], [7.65, 7.53, 8.59], [2.95, 6.53, 10.18], [4.81, 0.56, 5.61]], "Ca": [[5.42, 4.6, 10.54], [7.13, 10.44, 6.74], [0.76, 8.34, 4.5]], "O": [[6.0, 1.7, 2.81], [1.12, 2.36, 7.3], [1.71, 7.47, 6.08], [7.38, 5.88, 9.19], [1.16, 4.31, 2.97], [0.12, 6.76, 8.1], [10.98, 6.36, 3.64], [1.38, 4.94, 6.88], [3.29, 3.61, 8.13], [0.68, 0.69, 11.34], [5.67, 2.62, 9.18], [2.6, 2.11, 2.44], [7.97, 1.83, 8.09], [2.95, 10.91, 11.08], [3.09, 4.82, 10.75], [7.89, 2.75, 1.53], [9.58, 5.57, 10.71], [4.0, 11.31, 1.98], [8.54, 9.58, 4.94], [9.27, 4.43, 4.1], [5.14, 9.56, 0.12], [7.79, 3.76, 6.17], [1.5, 11.29, 3.14], [6.78, 4.04, 3.58], [11.41, 1.93, 2.47], [11.36, 5.84, 1.12], [5.06, 1.96, 6.52], [10.01, 2.51, 6.54], [6.24, 11.4, 8.69], [10.43, 11.12, 3.83], [1.4, 0.02, 9.01], [9.75, 1.82, 11.38], [1.86, 7.39, 11.24], [0.45, 1.52, 4.95], [1.04, 3.91, 9.39], [9.3, 7.92, 8.77], [10.28, 11.4, 9.55], [0.01, 9.38, 8.23], [10.2, 8.11, 6.25], [3.76, 0.71, 8.63], [3.06, 8.99, 1.56], [4.84, 10.57, 6.73], [6.39, 0.12, 4.91], [7.56, 8.06, 6.8], [1.14, 3.46, 0.58], [2.66, 2.11, 10.48], [4.59, 7.15, 10.43], [5.5, 3.88, 1.15], [9.54, 9.04, 2.61], [8.56, 6.95, 4.5], [7.34, 1.23, 10.69], [2.67, 6.61, 8.49], [8.95, 6.05, 1.96], [9.84, 7.92, 0.3], [11.06, 0.19, 7.04], [6.66, 8.57, 9.52], [3.56, 0.59, 4.47], [10.06, 10.63, 0.61], [9.23, 4.18, 8.38], [1.79, 6.96, 2.53], [7.87, 3.7, 10.56], [0.47, 8.93, 1.55], [4.31, 9.51, 9.09], [8.19, 1.95, 4.3], [7.95, 11.2, 2.89]], "Si": [[4.66, 10.88, 8.32], [9.38, 5.93, 3.53], [1.56, 6.51, 7.34], [6.79, 1.46, 9.18], [8.72, 3.07, 7.31], [11.41, 10.95, 8.47], [3.83, 10.21, 0.81], [6.42, 3.18, 2.2], [10.55, 0.44, 11.09], [1.71, 3.74, 7.89], [8.23, 2.36, 0.02], [0.2, 0.75, 3.57], [2.04, 0.61, 10.39], [7.09, 0.91, 3.69], [7.98, 3.55, 4.56], [9.08, 10.27, 3.54], [9.89, 6.33, 0.64], [8.56, 4.88, 9.67], [11.38, 1.68, 6.46], [1.24, 2.93, 2.09], [5.2, 8.64, 10.17], [0.66, 5.78, 2.56], [8.69, 8.08, 5.64], [2.01, 3.6, 10.65], [2.98, 0.62, 3.01], [10.62, 8.03, 7.9], [10.34, 9.16, 1.18], [1.82, 8.03, 1.24]]}}, "density": {"method": "The volume that VASP's r²SCAN+rVV10 gave after the learned potential's quench.", "known_error": "It was 4% from the measured density (root mean square) in 45 oxide glasses and dense films.", "g_per_cm3": 2.29}, "thermal_conductivity": {"method": "Calculated by the harmonic theory of Allen and Feldman, in r²SCAN+rVV10 without spin, by our plane-wave PAW DFT code. That relaxed the cell's atoms again at its volume, to 0.003 eV/Å, and found its force constants by perturbation theory, at 500 eV and Γ. They were interpolated to 4×4×4 wavevectors, with the long-ranged forces of the Born charges. A mode's diffusivity sums its couplings to the others by the heat flux, and we gave that sum's delta function a Gaussian's standard deviation of 1.5 meV, which is four spacings of the lower half of the modes. The modes have Bose–Einstein statistics, and the structure is frozen at every temperature. Anharmonicity, the long free paths of sound waves, any electrons' heat and a film's interfaces are left out.", "known_error": "It usually reads low, and it failed its check on films. For about 55 bulk oxide glasses at room temperature, it gave a median 0.8 of the measured value, and 0.65 to 1.1 for eight in ten. About a quarter of those were measured as diffusivities, which we multiplied by our own heat capacities. For 19 oxide and nitride films the median was 0.8 too, but that range was 0.5 to 1.6, and it predicted the changes between one laboratory's films no better than assuming none. In–Zn and In–Ga–Zn oxides read 0.45 to 0.75, and no oxide of Hf or Zr could be checked. Other temperatures are nearly unchecked, and the cold values can be much lower still, as Si₃N₄'s was at 100 K.", "at_300_k_w_per_m_k": 0.837, "along_x_y_and_z_at_300_k_w_per_m_k": [0.662, 0.933, 0.915], "by_temperature_w_per_m_k": {"100 K": 0.415, "150 K": 0.576, "200 K": 0.689, "250 K": 0.773, "300 K": 0.837, "400 K": 0.926, "500 K": 0.983, "600 K": 1.02}}, "dielectric_response": {"method": "Perturbation theory in r²SCAN+rVV10 by our DFT code, on a shifted 2×2×2 mesh, with the ions' part from the harmonic modes at Γ. One soft mode can dominate that part in a cell.", "known_error": "These weren't themselves checked against measurements. In 356 oxide cells both constants were a median 2% above those of a method in VASP, whose static constant erred by about 25% against measured oxides. That one was 1.6 to 1.8 times too high for five of nine films with much La or Zr, and only 0.4 to 0.6 of the four highest measured constants, those of Nb₂O₅, SrTa₂O₆, LaLuO₃ and a bismuth borate.", "electronic_dielectric_constant": 2.21, "static_dielectric_constant": 4.84, "mean_born_charges_e": {"Al": 2.57, "Ca": 2.32, "O": -1.62, "Si": 3.14}}, "run_times": ["r²SCAN+rVV10 relaxation, perturbation theory with a field and Allen–Feldman sums in our DFT code (100 atoms): 441 s on 16 vCPUs (AMD EPYC)."]}